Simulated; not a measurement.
{"formula": "La4YSe5", "space_group": "I4/m", "property": "Bader charges", "method": {"name": "r²SCAN+rVV10, with Bader's analysis of the density", "program": "our DFT code", "known_error": "In our tests on over 100 crystals, our DFT code's and VASP's mean charges of an element differed by 0.01 e in the median, and by about 0.3 e at most, in perchlorates, where our DFT code's match a calculation with all the electrons."}, "notes": ["A Bader charge is not an oxidation state: in a salt it's usually smaller, and in an alloy it also counts how the atoms share the space.", "Our own script averages the atoms' charges, and gives any maximum of the density on a bond between two like atoms of a non-metal or metalloid to those atoms.", "Electrons between the atoms, as in an electride, count as an atom's unless the density has a maximum there."], "values": {"mean_charges_e": {"La": 1.51, "Y": 1.76, "Se": -1.56}, "mean_basin_volumes_Å3": {"La": 23.4, "Y": 16.7, "Se": 32.4}}, "structure": {"cell": {"a": 9.5, "c": 6.027}, "sites": [["La", "8h", 0.1962, 0.4047, 0], ["Y", "2a", 0, 0, 0], ["Se", "2b", 0, 0, 0.5], ["Se", "8h", 0.0996, 0.7125, 0]], "relaxed_in": "r²SCAN+rVV10", "starting_structure": "a calculated one from the Alexandria database"}, "ground_state": {"method": "r²SCAN+rVV10", "program": "our DFT code", "energy_above_hull_meV_per_atom": 13, "magnetic_order": "none"}, "run_times": {"this_property": ["Our DFT code, r²SCAN+rVV10 single point with Bader charges (10 atoms, 320 k-points): 14 s on 16 vCPUs (AMD EPYC)."]}}